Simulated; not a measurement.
{"material": "amorphous SiO₂/largely crystalline HfO₂ with an oxide layer of 75% Pr and 25% Sr", "family": "dipole layers between amorphous silica and largely crystalline hafnia", "design": {"dopant": "Sr", "codopant": "Pr", "share": 75}, "added_cations_1e14_per_cm2": {"Pr": 5.44, "Sr": 1.81}, "method": "Learned potentials made this structure. NEP89 quenched the two films, and PET-MAD relaxed them, and then, with every mass set to 25 u, melted the middle of the stack at 5000 K, held it at 3200 K for 4.5 ps, cooled it to 1400 K in 9 ps and then to 100 K, and relaxed it. r²SCAN in our DFT code at 500 eV (PAW, Γ point, dipole correction) then relaxed it for up to 12 steps, towards 0.12 eV/Å. Atoms tagged 0 stayed where the potentials put them, and those tagged 2 moved as one body. The undoped stacks' and crystalline oxides' values were calculated beforehand in our DFT code, with the same PAW files. A threshold shift is the vacuum step of a blank, which is the same stack with a layer of HfO₂, less this stack's. The learned potential is poor for open 4f shells, so it melted La in place of Pr, and only the DFT relaxation tells the two apart. There Pr is trivalent, with its 4f electrons held in the core, so their levels are left out of the gap.", "check_against_measurements": "This method missed its check: for six elements, differences between mean shifts were 0.32 V off, where 0.25 was allowed and predicting no change gives 0.44. That supports a large change's direction, and not its size. The other quantities are unchecked. No measured shift was compared for Pr. Measured with Sr alone, in other stacks: the most negative of five caps of unknown dose (Kirsch et al., Applied Physics Letters, 2008), whose shifts were 0.25 to 0.6 V in size (Sivasubramani et al., VLSI Symposium 2007).", "limits": "There is no silicon channel, gate metal or fixed charge, and the layer was put at the interface by hand. The potentials have no explicit long-range electrostatics. PET-MAD's energies favour large dipoles more than r²SCAN's do, so it probably exaggerates differences between layers. The slab's free faces can set its gap. The melt's height is fixed by an assumed volume for each oxide, which the added thickness mostly repeats.", "note": "This is one small glass. Its step scatters from glass to glass by 0.6 to 1.2 V, depending on the layer, so only the mean of many is a prediction. A state's shares are as our DFT code divides it among the atoms, and another division would give other shares.", "caution": "Some of these results are doubtful; see the notes after them.", "zero_of_the_shifts": "The blank only adds HfO₂ to HfO₂, which should shift nothing, yet its vacuum step lies 0.26 ± 0.05 V from that of the stack with no layer, for an unknown cause. So the zero of these shifts is unsure by about that much, and those from the blank were mostly more negative than the measured ones.", "threshold_shift_of_all_cells_V": {"mean": -0.801, "standard_error": 0.067, "cells": 128, "mean_from_the_stack_with_no_layer": -0.536}, "r2SCAN": {"vacuum_step_hafnia_less_silica_eV": -1.423, "slab_gap_eV": 4.25, "highest_filled_state_shares": {"O": 0.94, "Si": 0.03, "Hf": 0.0, "Pr": 0.02, "Sr": 0.0}, "lowest_empty_state_shares": {"O": 0.4, "Si": 0.0, "Hf": 0.6, "Pr": 0.0, "Sr": 0.0}, "threshold_shift_V": 0.649, "largest_force_left_eV_per_angstrom": 0.824, "dopants": {"Pr": {"effective_coordination_number": 5.4, "oxygen_bond_angstrom": 2.412, "share_of_its_oxygens_on_Si": 0.66, "share_of_its_oxygens_on_Hf": 0.41}, "Sr": {"effective_coordination_number": 6.87, "oxygen_bond_angstrom": 2.617, "share_of_its_oxygens_on_Si": 0.5, "share_of_its_oxygens_on_Hf": 0.64}}, "Si_O_Si_bridges": 39, "oxygens_on_one_Si": 18, "O_O_bonds": 0}, "structure_from_the_learned_potentials": {"cell_angstrom": [10.5, 10.5, 29.0], "elements": "O O O O O O Si O O O O Si O Si O O O O O O Si Si O O O Si O O Si Si O O Si O O O Si Si O O O Si O Si O Si O O O O O Si Si Si O O Si Si O Si O Si O Si O O O Si O O O Si O O O Hf O O O Hf Hf Hf O O O Hf Hf O O O O O O O O O O O Hf O O Hf O Hf O Hf O O Hf Hf O O Hf O O Hf Hf Hf O O O O O Hf Hf Hf O O O O O O Hf O O O Hf Hf O O Hf Hf O O O O Pr O O Pr Sr O Pr O O O Pr O O Pr Pr Sr O", "tags": "1000110101101101010001000110101111010011010010111001100011011011001000101211222212112122121222211111122121122121211221122221211112122112111222121111111111111111111", "positions_angstrom": [[6.077, 3.717, 18.244], [0.661, 9.747, 8.109], [6.392, 0.08, 5.845], [7.056, 6.276, 7.734], [9.993, 2.418, 11.682], [6.506, 4.343, 9.414], [3.548, 4.322, 8.356], [2.061, 2.266, 11.793], [1.014, 5.761, 5.487], [0.539, 6.848, 10.643], [7.16, 8.824, 10.881], [2.032, 4.522, 5.785], [9.371, 2.855, 14.676], [5.975, 9.126, 9.743], [0.21, 8.219, 5.991], [8.6, 2.164, 9.425], [8.786, 9.761, 6.834], [5.678, 5.685, 11.416], [6.623, 9.384, 8.259], [3.448, 2.837, 9.004], [7.683, 5.137, 8.665], [4.76, 2.442, 15.258], [4.848, 4.446, 7.387], [6.923, 8.059, 5.909], [3.56, 4.6, 5.134], [10.378, 5.885, 9.432], [4.991, 3.12, 11.354], [0.083, 6.417, 7.898], [1.605, 10.076, 9.399], [8.781, 2.547, 7.859], [0.695, 0.554, 13.228], [9.051, 5.309, 15.458], [1.726, 7.712, 11.452], [3.138, 6.769, 11.517], [0.452, 0.403, 5.731], [9.459, 5.135, 12.902], [10.4, 6.648, 6.288], [6.131, 1.59, 6.412], [3.725, 5.385, 9.551], [0.508, 4.473, 9.788], [1.228, 3.154, 5.337], [9.827, 4.368, 14.299], [7.602, 1.926, 6.971], [0.953, 1.858, 6.298], [1.354, 7.937, 12.973], [5.069, 4.354, 5.78], [8.73, 5.873, 9.712], [5.234, 10.39, 10.337], [7.84, 0.907, 11.557], [2.431, 1.623, 6.907], [10.278, 2.245, 7.352], [0.739, 1.324, 11.83], [8.505, 2.277, 11.039], [3.51, 1.493, 8.099], [5.62, 2.829, 5.46], [5.017, 1.381, 7.565], [7.447, 9.935, 12.109], [6.151, 4.1, 10.979], [8.871, 6.285, 5.801], [4.436, 6.452, 10.554], [0.739, 0.503, 10.408], [7.275, 6.494, 6.143], [7.586, 3.544, 11.553], [9.914, 6.212, 16.515], [2.263, 4.556, 7.397], [8.531, 4.134, 7.727], [5.068, 7.728, 9.806], [10.399, 9.663, 6.664], [6.222, 5.468, 5.388], [3.064, 0.186, 8.908], [0.959, 4.322, 14.21], [7.186, 9.444, 6.724], [9.33, 1.235, 18.093], [4.166, 10.179, 23.854], [3.695, 5.775, 15.901], [9.419, 7.882, 19.64], [9.402, 2.533, 21.853], [7.662, 7.739, 23.809], [7.668, 10.182, 23.857], [5.913, 3.78, 23.437], [5.779, 7.797, 19.448], [7.664, 1.122, 22.332], [7.973, 10.354, 15.929], [7.787, 1.246, 20.229], [4.163, 2.486, 23.804], [0.48, 0.081, 18.278], [4.168, 6.367, 22.331], [9.415, 0.003, 22.043], [0.979, 10.366, 16.329], [4.162, 4.93, 23.862], [7.553, 8.926, 19.694], [2.408, 2.526, 21.851], [0.668, 4.926, 23.866], [9.41, 7.78, 21.851], [5.917, 0.004, 22.039], [3.118, 4.229, 18.686], [10.474, 7.507, 15.746], [6.195, 10.113, 13.131], [2.615, 8.138, 19.817], [4.238, 9.158, 19.381], [7.742, 6.535, 20.176], [5.917, 9.032, 23.429], [5.911, 2.53, 21.848], [2.318, 2.504, 19.708], [7.663, 4.931, 23.866], [9.364, 2.65, 19.677], [4.192, 9.1, 15.415], [0.658, 2.484, 23.807], [9.412, 3.781, 23.441], [4.548, 4.595, 17.145], [5.916, 5.251, 22.047], [4.206, 1.716, 20.112], [7.665, 6.37, 22.336], [4.124, 6.719, 20.249], [9.112, 6.486, 17.952], [2.418, 9.029, 23.429], [0.669, 6.364, 22.334], [7.691, 10.139, 18.064], [0.654, 3.802, 19.59], [2.424, 7.776, 21.844], [7.657, 2.488, 23.809], [4.172, 7.737, 23.802], [9.416, 5.254, 22.054], [6.152, 9.372, 15.19], [4.164, 1.118, 22.329], [7.552, 5.13, 18.721], [0.621, 6.576, 20.143], [0.831, 9.142, 19.704], [9.493, 9.113, 18.029], [0.673, 7.735, 23.801], [6.369, 1.164, 18.128], [2.416, 5.248, 22.044], [9.416, 9.033, 23.434], [8.816, 3.749, 17.966], [7.672, 3.805, 20.225], [0.666, 10.176, 23.86], [6.146, 2.365, 19.747], [1.488, 5.428, 18.678], [0.562, 1.345, 20.19], [2.413, 0.0, 22.04], [0.664, 1.116, 22.334], [2.414, 3.78, 23.437], [5.764, 3.725, 15.511], [5.917, 7.779, 21.844], [5.654, 1.103, 15.469], [6.969, 7.716, 14.463], [9.974, 9.578, 14.75], [3.812, 2.287, 13.98], [2.094, 8.868, 10.369], [1.362, 4.487, 11.891], [1.576, 2.146, 15.194], [8.691, 9.158, 12.791], [2.516, 7.534, 15.501], [5.854, 6.218, 18.142], [2.331, 7.228, 18.071], [2.152, 1.261, 18.216], [7.917, 6.874, 12.702], [0.696, 5.285, 16.917], [6.204, 8.967, 17.385], [7.744, 2.436, 16.263], [4.259, 1.122, 11.987], [4.205, 0.21, 17.477], [3.746, 2.721, 16.531]]}, "structure_after_r2SCAN": {"cell_angstrom": [10.5, 10.5, 29.0], "elements": "O O O O O O Si O O O O Si O Si O O O O O O Si Si O O O Si O O Si Si O O Si O O O Si Si O O O Si O Si O Si O O O O O Si Si Si O O Si Si O Si O Si O Si O O O Si O O O Si O O O Hf O O O Hf Hf Hf O O O Hf Hf O O O O O O O O O O O Hf O O Hf O Hf O Hf O O Hf Hf O O Hf O O Hf Hf Hf O O O O O Hf Hf Hf O O O O O O Hf O O O Hf Hf O O Hf Hf O O O O Pr O O Pr Sr O Pr O O O Pr O O Pr Pr Sr O", "tags": "1000110101101101010001000110101111010011010010111001100011011011001000101211222212112122121222211111122121122121211221122221211112122112111222121111111111111111111", "positions_angstrom": [[6.176, 3.981, 17.636], [0.661, 9.747, 8.109], [6.392, 0.08, 5.845], [7.056, 6.276, 7.734], [10.243, 2.317, 11.437], [6.541, 4.302, 9.416], [3.548, 4.322, 8.356], [2.332, 1.72, 11.6], [1.014, 5.761, 5.487], [0.568, 6.846, 10.617], [7.307, 8.747, 10.743], [2.032, 4.522, 5.785], [9.446, 2.961, 14.17], [6.015, 9.076, 9.739], [0.21, 8.219, 5.991], [8.601, 2.088, 9.383], [8.786, 9.761, 6.834], [5.741, 5.561, 11.431], [6.623, 9.384, 8.259], [3.448, 2.837, 9.004], [7.683, 5.137, 8.665], [4.71, 3.105, 14.608], [4.848, 4.446, 7.387], [6.923, 8.059, 5.909], [3.56, 4.6, 5.134], [10.455, 5.823, 9.451], [4.93, 3.042, 11.21], [0.083, 6.417, 7.898], [1.679, 9.926, 9.36], [8.781, 2.547, 7.859], [0.662, 0.664, 13.305], [9.145, 5.461, 14.755], [1.831, 7.658, 11.272], [3.22, 6.664, 11.543], [0.452, 0.403, 5.731], [9.207, 5.04, 12.252], [10.4, 6.648, 6.288], [6.131, 1.59, 6.412], [3.766, 5.32, 9.6], [0.737, 4.471, 9.732], [1.228, 3.154, 5.337], [9.848, 4.421, 13.572], [7.602, 1.926, 6.971], [0.953, 1.858, 6.298], [1.554, 8.291, 12.69], [5.069, 4.354, 5.78], [8.783, 5.81, 9.686], [5.23, 10.272, 10.409], [8.183, 0.742, 11.52], [2.431, 1.623, 6.907], [10.278, 2.245, 7.352], [0.849, 1.106, 11.774], [8.684, 2.169, 10.984], [3.51, 1.493, 8.099], [5.62, 2.829, 5.46], [5.017, 1.381, 7.565], [7.702, 9.786, 11.972], [6.189, 3.942, 10.947], [8.871, 6.285, 5.801], [4.527, 6.384, 10.585], [0.732, 0.042, 10.539], [7.275, 6.494, 6.143], [7.549, 3.236, 11.541], [10.112, 6.203, 15.828], [2.263, 4.556, 7.397], [8.531, 4.134, 7.727], [5.177, 7.63, 9.822], [10.399, 9.663, 6.664], [6.222, 5.468, 5.388], [3.064, 0.186, 8.908], [0.964, 4.46, 13.416], [7.186, 9.444, 6.724], [9.6, 1.363, 17.404], [4.355, 10.316, 23.152], [3.768, 6.071, 15.296], [9.611, 8.016, 18.974], [9.591, 2.669, 21.15], [7.851, 7.876, 23.106], [7.857, 10.319, 23.154], [6.102, 3.917, 22.734], [5.997, 8.04, 18.827], [7.854, 1.258, 21.629], [7.97, 10.564, 15.451], [7.935, 1.358, 19.454], [4.353, 2.623, 23.101], [0.732, 0.183, 17.739], [4.357, 6.503, 21.628], [9.604, 0.139, 21.34], [1.49, 10.078, 16.027], [4.352, 5.066, 23.16], [7.816, 9.126, 19.183], [2.597, 2.663, 21.149], [0.857, 5.063, 23.164], [9.599, 7.917, 21.149], [6.106, 0.14, 21.337], [3.217, 4.534, 18.139], [10.698, 7.528, 15.17], [6.43, 9.969, 12.958], [2.823, 8.246, 19.131], [4.36, 9.373, 18.734], [7.942, 6.691, 19.478], [6.107, 9.168, 22.726], [6.1, 2.666, 21.146], [2.491, 2.752, 19.023], [7.852, 5.068, 23.164], [9.545, 2.802, 18.952], [4.407, 9.448, 14.912], [0.847, 2.621, 23.105], [9.601, 3.918, 22.739], [4.684, 5.079, 16.614], [6.106, 5.387, 21.344], [4.359, 1.904, 19.359], [7.854, 6.506, 21.634], [4.34, 6.892, 19.544], [9.43, 6.534, 17.324], [2.608, 9.165, 22.727], [0.858, 6.5, 21.632], [7.905, 10.458, 17.654], [0.753, 3.953, 18.931], [2.613, 7.912, 21.142], [7.847, 2.625, 23.107], [4.361, 7.874, 23.1], [9.606, 5.391, 21.352], [6.364, 9.262, 14.923], [4.354, 1.254, 21.627], [7.732, 5.28, 18.037], [0.776, 6.705, 19.496], [0.988, 9.247, 19.122], [9.631, 9.294, 17.372], [0.863, 7.871, 23.099], [6.493, 1.429, 17.375], [2.606, 5.385, 21.342], [9.605, 9.17, 22.732], [8.894, 3.832, 17.249], [7.874, 3.954, 19.547], [0.855, 10.312, 23.158], [6.284, 2.58, 19.033], [1.513, 5.579, 17.971], [0.792, 1.488, 19.52], [2.602, 0.137, 21.338], [0.853, 1.253, 21.631], [2.603, 3.917, 22.734], [5.849, 4.252, 14.905], [6.107, 7.916, 21.142], [5.57, 1.721, 14.414], [6.979, 7.522, 14.446], [10.05, 9.671, 14.609], [3.538, 3.12, 13.497], [2.323, 8.58, 10.012], [2.228, 4.043, 11.489], [1.526, 2.723, 15.055], [8.851, 8.934, 12.714], [2.622, 7.957, 14.964], [6.082, 6.482, 17.479], [2.426, 7.315, 17.428], [2.181, 1.648, 17.437], [7.862, 6.766, 12.514], [0.823, 5.152, 16.184], [6.387, 9.181, 17.056], [7.646, 2.628, 15.521], [4.582, 0.998, 12.286], [4.274, 0.547, 16.786], [3.938, 3.125, 16.056]]}, "notes_on_the_results": {"known_limit": "Where our DFT code holds a lanthanide's 4f shell in the core, it uses pslibrary's PAW files with an added f projector. That projector was set by agreement with VASP, so a repeat in VASP isn't wholly independent. "}, "run_times": ["melt and quench of 2 cells with the learned potential PET-MAD, 64 runs (163 atoms): 2,326 to 5,967 s each on 4 vCPUs (AMD EPYC, Intel Xeon).", "r²SCAN relaxation in our DFT code, 128 runs (163 atoms): 181 to 1,067 s each on 16 vCPUs (AMD EPYC, Intel Xeon).", "HSE06 single point in our DFT code, 4 runs (163 atoms): 485 to 1,467 s each on 16 vCPUs (AMD EPYC, Intel Xeon)."]}